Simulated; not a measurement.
{"formula": "AcI2F", "space_group": "R3m", "property": "refractive index and optical absorption", "method": {"name": "r²SCAN with spin–orbit coupling, by independent particles, with the shift that would give HSE06's gap without the coupling, and without excitons, local fields or phonons", "program": "dft", "known_error": "In our tests it missed 15 measured gaps of compounds of Tl, Pb or Bi by 0.4 eV on average, mostly too low, and eight refractive indices were 4% too high."}, "notes": ["Each transition is smeared by 0.1 eV, which limits how well an onset is placed.", "Local fields would lower the index and the absorption most for light polarised perpendicular to its layers. In our tests on four layered semiconductors, that index less the one within the layers was 0.2 to 0.6 too high, so a large birefringence may be half the real one, and a small one many times too small or of the wrong sign.", "The onsets rest on HSE06's gap, which is too narrow in such halides, and leave out excitons, which lower a real edge and so take back part of that error. In our tests on five, that gap lay from 1.5 eV under the measured edge of absorption to 0.3 above it.", "The remaining notes are on the crystal's structure and ground state.", "The gap of a halide in r²SCAN+rVV10 is typically 25 to 35% too narrow, by our tests.", "With spin–orbit coupling a gap in r²SCAN+rVV10 is usually too narrow, so it needn't be nearer the real one than the gap without."], "structure": {"cell": {"a": 4.422, "c": 23.801}, "sites": [["Ac", "3a", 0, 0, 0], ["I", "3a", 0, 0, 0.238], ["I", "3a", 0, 0, 0.4287], ["F", "3a", 0, 0, 0.6667]], "relaxed_in": "r²SCAN+rVV10", "starting_structure": "a calculated one from the Alexandria database"}, "values": {"refractive_index_at_long_wavelengths": 2.0, "electronic_permittivity": 4.01, "refractive_index_at_589_nm": 2.06, "refractive_index_at_589_nm_by_polarisation": {"across c": 2.04, "along c": 2.1}, "birefringence_at_long_wavelengths": 0.055, "birefringence_at_589_nm": 0.061, "abbe_number": 24, "onset_of_direct_absorption_at_1_per_μm_eV": 4.02, "onset_above_band_gap_eV": 0.08, "onset_of_direct_absorption_at_10_per_μm_eV": 5.08, "direct_absorption_at_589_nm_per_μm": 0, "efficiency_of_an_ideal_solar_cell_0.5_μm_thick_by_direct_absorption_percent": 0.0}, "ground_state": {"method": "r²SCAN+rVV10", "program": "dft", "energy_above_hull_meV_per_atom": 0, "magnetic_order": "none"}, "notes_on_the_results": {"notes": ["Every transition is moved up by 0.51 eV, which without the coupling would make the least direct gap 4.36 eV, as in HSE06. The coupling narrows r²SCAN's least direct gap by 0.34 eV, to 3.51 eV, which the shift makes 4.01 eV. It narrows r²SCAN's band gap by 0.34 eV, and the same change turns the 4.28 eV in HSE06 into 3.94 eV.", "The polarisations' onsets lie close together: their spread, from where one reaches 1 per μm to where all do, is 0.02 eV.", "Up to 11 eV, the mean ε₂, smoothed by 0.1 eV, has a peak of 8.7 at 7.4 eV.", "Without the coupling, by the same functional and shift, absorption would reach 1 per μm at 4.36 eV, which is 0.08 eV above its band gap of 4.28 eV; the index at 589 nm would be 2.06; the Abbe number would be 25.1; a film's efficiency would be 0.0%.", "The remaining notes are on the crystal's structure and ground state.", "The crystal's relaxation began in space group Cm with 4 atoms in the primitive cell, and ended within 0.03 Å of the higher symmetry of space group R3m."]}, "run_times": {"this_property": ["r²SCAN single point, 2 runs (4 atoms): 4 s (75 k-points) and 42 s (288 k-points) on 4 vCPUs.", "r²SCAN single point with band energies, 2 runs (4 atoms, 75 k-points): 16 s (bands at 10 k-points) and 20 s (bands at 132 k-points) on 4 vCPUs.", "HSE06 single point with band energies (4 atoms, 50 k-points, bands at 4 k-points): 25 s on 16 vCPUs (Intel Xeon).", "r²SCAN+SOC single point with band energies (4 atoms, 75 k-points, with a search for the band edges over many further k-points): 46 s on 16 vCPUs (Intel Xeon).", "r²SCAN+SOC single point with independent-particle optics (4 atoms, 196 k-points, 5,292-point k-mesh for the optics, 72 empty bands): 16 min on 32 vCPUs (Intel Xeon).", "r²SCAN single point with independent-particle optics (4 atoms, 196 k-points, 5,292-point k-mesh for the optics, 36 empty bands): 4.7 min on 16 vCPUs (Intel Xeon).", "r²SCAN single point with independent-particle optics (4 atoms, 144 k-points, 36 empty bands, k·p interpolation between the k-points): 9.6 min on 4 vCPUs (Intel Xeon).", "Together these used 11 vCPU-hours."]}}